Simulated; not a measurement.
{"formula": "AgCdAlTe3", "space_group": "Cm", "property": "surface energy and band edges", "of": {"face": "(1 0 0)", "terminations": ["AgTe, with AlTe at 2.13 Å beneath it as cut", "CdTe, with AlTe at 2.22 Å beneath it as cut"]}, "method": {"name": "r²SCAN+rVV10 on a slab", "program": "dft"}, "notes": ["The cut breaks 3.5 Ag–Te (2.79 Å) and 3.5 Cd–Te (2.79 Å) bonds per nm², for the two new faces together.", "The slab's two sides differ, so its energy and stress are their means, and any pair of numbers is in the order of the terminations.", "The slab is bare and stoichiometric. A learned potential (PET-OMat) chose its cut.", "The values leave out spin–orbit coupling.", "The remaining notes are on the crystal's structure and ground state.", "r²SCAN+rVV10 puts Cu's and Ag's filled d levels too high, so such a compound's gap is typically 0.6 to 1.1 eV too narrow, and can close."], "caution": "Some of these results are doubtful; see the notes after them.", "values": {"mean_surface_energy_J_per_m2": null, "ionisation_energy_eV": null, "electron_affinity_eV": null}, "structure": {"cell": {"a": 14.828, "b": 4.427, "c": 6.434, "beta": 115.74}, "sites": [["Ag", "2a", 0, 0, 0], ["Cd", "2a", 0.3283, 0, 0.3257], ["Al", "2a", 0.6595, 0, 0.6421], ["Te", "2a", 0.1602, 0, 0.8833], ["Te", "2a", 0.5014, 0, 0.2558], ["Te", "2a", 0.8242, 0, 0.5899]], "relaxed_in": "r²SCAN+rVV10", "starting_structure": "a calculated one, made by putting other elements into a structure from the Materials Project or the Crystallography Open Database and relaxing it with the learned potential PET-OMat", "slab": {"atoms": 18, "thickness_A": 20.0, "surface_cell": {"a": 4.43, "b": 6.43, "gamma": 90.0}}}, "ground_state": {"method": "r²SCAN+rVV10", "program": "dft", "energy_above_hull_meV_per_atom": 20, "magnetic_order": "none"}, "notes_on_the_results": {"notes": ["As cut, the slab has an electric field inside, from a polar cut or from charge that passes between its sides, and it wasn't relaxed. Another termination of this face needn't have one. Such a field tilts a slab's levels, and makes its energy depend on its thickness. So its figures are unreliable, and none is given as a value."], "on_the_method": {"known_error": "None applies, since it gives no value."}}, "run_times": {"this_property": ["The learned potential PET-OMat, first guess at the structure, which DFT may not use (6 atoms): 8 s on 4 vCPUs (AMD EPYC).", "The learned potential PET-OMat, screening and relaxations of candidate slabs, 5 runs (at most 128 atoms): from 44 s (1 face) to 3.7 min (15 faces) on 16 vCPUs (AMD EPYC), summing to 7.7 min.", "r²SCAN+rVV10 relaxation in a fixed cell (30 atoms, 8 k-points, cell with vacuum, 6 steps): 86 s on 4 vCPUs (AMD EPYC 9R45).", "r²SCAN+rVV10 single point, 2 runs: 17 s (6 atoms, 240 k-points) and 3.5 min (30 atoms, 15 k-points, cell with vacuum) on 4 vCPUs.", "r²SCAN+rVV10 single point (6 atoms, 1,170 k-points): 4 s on one H100 GPU.", "r²SCAN+rVV10 relaxation in a fixed cell (48 atoms, 8 k-points, cell with vacuum, 7 steps): 84 s on 16 vCPUs (AMD EPYC).", "r²SCAN+rVV10 single point, 24 runs: from 9 s (12 atoms, 96 k-points) to 4.7 min (72 atoms, 35 k-points, cell with vacuum) on 16 vCPUs (AMD EPYC), summing to 31 min.", "r²SCAN+rVV10 single point, 3 runs (6 atoms): from 20 s (168 k-points) to 29 s (210 k-points) on 4 vCPUs (AMD EPYC), summing to 75 s.", "r²SCAN+rVV10 single point with band energies (48 atoms, 15 k-points, bands at 17 k-points, cell with vacuum): 2.2 min on 16 vCPUs (AMD EPYC).", "r²SCAN+rVV10 single point with band energies, 2 runs (6 atoms, bands at 1 k-point): 9 s (72 k-points) and 14 s (135 k-points) on 4 vCPUs (AMD EPYC).", "HSE06 single point with band energies (6 atoms, 72 k-points, bands at 2 k-points): 17 s on 16 vCPUs (AMD EPYC).", "HSE06 single point (6 atoms, 72 k-points): 35 s on 16 vCPUs (AMD EPYC).", "HSE06 single point (30 atoms, 6 k-points, cell with vacuum): 1.7 min on 16 vCPUs (AMD EPYC).", "Together these used 12 vCPU-hours and 4 s of an H100.", "These runs were for 8 cuts of its faces together."]}}